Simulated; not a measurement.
{"material": "P6₄22 TaSi₂(0001) on P-6m2 TaN(10-10)", "family": "joints between two conductors", "design": {"substrate": "TaN P-6m2", "film": "TaSi2", "fit": 1}, "method": "One abrupt interface between two stoichiometric slabs in vacuum, at 0 K, with the film strained to the substrate. Indices are on the axes of each space group's standard setting. Each crystal was relaxed beforehand in r²SCAN+rVV10 in VASP. The learned potential PET-MAD ranked its faces and endings, and with D3 chose the arrangement, and but for magnetic metals and some other magnets set the film's thinning and inner displacements and each slab's far face, which DFT holds as they are. r²SCAN+rVV10 in our DFT code (PAW, 480 eV, dipole correction) relaxed up to 6 Å on each side of the interface, and the same atoms of each slab alone, for up to three pairs of endings. The values are those of the pair with the highest work of separation less the cost of its two cuts, which is the potential's less what the bare slabs gain in DFT.", "check_against_measurements": {"summary": "The works were compared with published values for 30 pairs. The 6 pairs of solid elements, whose values rest on estimated surface energies, were 0.27 J/m² off (root mean square), but the 24 of a metal on a carbide, nitride or boride, mostly measured as liquid drops and then raised by 28% (the median by which the solid metals' calculated surface energies exceed their liquids' measured surface tensions), were 1.3 J/m² too high on average, and their differences hardly beat predicting none (1.15 against 1.26 J/m²). The work functions of 41 faces, nearly all of elements, were 0.31 eV off, and 0.11 eV too low on average. Works between other compounds, and the distance, are unchecked. About a fifth of the library was added after this comparison: most of its magnets, ordered alloys and semimetals, every crystal of over 24 atoms, and those with Pr, Nd or a noble gas.", "properties": {"work of separation": {"bar": "missed, with an error in a change of 1.18 J/m², against a bar of 0.45 and 1.44 for predicting no change", "least_change_taken_as_resolved": "1.45 J/m²"}, "contact potential": {"bar": "missed, with an error in a change of 0.41 eV, against a bar of 0.30 and 0.82 for predicting no change", "least_change_taken_as_resolved": "0.45 eV"}}}, "warnings": ["Nothing tests how far the two crystals would react in time, or whether this interface could be grown. Other faces, endings or oxygen contents can give very different values."], "substrate": {"formula": "TaN", "space_group": "P-6m2", "lattice_lengths_A": [2.931, 2.931, 2.881], "face": "(10-10)", "cells_in_the_ending": 1, "outer_planes_before_relaxing": "N, Ta at 0.8 Å, N at 2.5 Å", "on_the_relaxed_bare_face": "each element's outermost atom lies at a depth of 0.0 Å for N and 0.6 Å for Ta", "bare_work_function_eV": 5.43}, "film": {"formula": "TaSi2", "space_group": "P6_422", "lattice_lengths_A": [4.767, 4.767, 6.553], "face": "(0001)", "cells_in_the_ending": 1, "outer_planes_before_relaxing": "TaSi₂, TaSi₂ at 2.2 Å", "on_the_relaxed_bare_face": "each element's outermost atom lies at a depth of 0.0 Å for Si and 0.5 Å for Ta", "note": "The lattice lengths are the unstrained crystal's, and the bare levels the strained film's.", "bare_work_function_eV": 4.46}, "fit": "5 cells of TaSi₂(0001) on 12 of TaN(10-10), with [1-100] along [1-213], in 101.3 Å² and 210 atoms; the film is strained by +3.6% and −0.7% in the plane and −0.4% along its normal", "values": {"work_of_separation_J_per_m2": 2.68, "shortest_distance_across_A": 1.82, "contact_potential_eV": -0.96}, "standard_errors": {}, "definitions": {"work_of_separation_J_per_m2": "The energy to part the interface into two relaxed slabs, with the film still strained.", "shortest_distance_across_A": "The shortest distance between an atom of the substrate and one of the film.", "contact_potential_eV": "The film's work function less the substrate's, on the bare faces that join."}, "search": ["the learned potential PET-MAD, with D3's dispersion, relaxed 32 placings, and has a work of separation of 2.69 J/m² for this one", "TaN ends, before relaxing and in one cell of its face, in N, Ta at 0.8 Å, N at 2.5 Å", "TaSi₂ ends, before relaxing and in one cell of its face, in TaSi₂, TaSi₂ at 2.2 Å", "TaSi₂ is chiral, and the search may have laid it in either hand"], "other_endings": [], "bonding": "shortest distance across 1.82 Å (Si–N, the film's atom first); contacts within 1.17 times their covalent radii and 0.7 Å of both atoms' shortest: Si–N 3.9 per nm² at 1.82–1.86 Å, Ta–N 7.9 per nm² at 2.22–2.45 Å, Si–Ta 3.9 per nm² at 2.85–2.87 Å, Ta–Ta 2.0 per nm² at 3.01 Å", "structure": {"cell_A": [[5.762, 5.861, 0.0], [-11.523, 5.861, 0.0], [0.0, 0.0, 38.4]], "symbols": "Ta N Ta N Ta N Ta N Ta N Ta N Ta N Ta N Ta N Ta N Ta N Ta N Ta N Ta N Ta N Ta N Ta N Ta N Ta N Ta N Ta N Ta N Ta N Ta N Ta N Ta N Ta N Ta N Ta N Ta N Ta N Ta N Ta N Ta N Ta N Ta N Ta N Ta N Ta N Ta N Ta N Ta N Ta N Ta N Ta N Ta N Ta N Ta N Ta N Ta N Ta N Ta N Ta N Ta N Ta N Ta N Ta N Ta N Ta N Ta N Ta Si Si Ta Si Si Ta Si Si Ta Si Si Ta Si Si Ta Si Si Ta Si Si Ta Si Si Ta Si Si Ta Si Si Ta Si Si Ta Si Si Ta Si Si Ta Si Si Ta Si Si Ta Si Si Ta Si Si Ta Si Si Ta Si Si Ta Si Si Ta Si Si Ta Si Si Ta Si Si Ta Si Si Ta Si Si Ta Si Si Ta Si Si Ta Si Si Ta Si Si Ta Si Si", "substrate_atoms": 120, "positions_from_the_learned_potential_A": [[2.88, 2.93, 7.37], [-7.2, 7.33, 8.21], [-8.64, 7.33, 9.89], [-7.2, 5.86, 10.74], [-8.64, 8.79, 12.42], [-7.2, 7.33, 13.27], [-8.64, 7.33, 14.96], [-7.19, 5.86, 15.8], [-8.65, 5.87, 17.48], [-7.27, 7.32, 18.18], [-5.76, 5.86, 7.37], [-4.32, 4.4, 8.21], [-5.76, 4.4, 9.89], [-4.32, 2.93, 10.74], [-5.76, 5.86, 12.42], [-4.32, 4.4, 13.27], [-5.76, 4.4, 14.98], [-4.31, 2.92, 15.8], [0.01, 8.78, 17.49], [-4.36, 4.33, 18.23], [-5.76, 8.79, 7.37], [-4.32, 7.33, 8.21], [-5.76, 7.33, 9.89], [-4.32, 5.86, 10.74], [-5.76, 8.79, 12.42], [-4.32, 7.33, 13.27], [-5.76, 7.33, 14.99], [-4.32, 5.86, 15.84], [-5.76, 5.87, 17.59], [-4.28, 7.4, 18.23], [0.0, 0.0, 7.37], [-4.32, 10.26, 8.21], [-5.76, 10.26, 9.89], [-4.32, 8.79, 10.74], [-5.76, 11.72, 12.42], [-4.32, 10.26, 13.27], [-5.76, 10.26, 14.97], [-4.33, 8.8, 15.8], [-5.77, 8.8, 17.56], [-4.32, 10.31, 18.28], [-2.88, 5.86, 7.37], [-1.44, 4.4, 8.21], [-2.88, 4.4, 9.89], [-1.44, 2.93, 10.74], [-2.88, 5.86, 12.42], [-1.44, 4.4, 13.27], [-2.88, 4.39, 14.99], [-1.44, 2.92, 15.8], [-2.87, 2.92, 17.56], [-1.37, 4.4, 18.18], [-2.88, 8.79, 7.37], [-1.44, 7.33, 8.21], [-2.88, 7.33, 9.89], [-1.44, 5.86, 10.74], [-2.88, 8.79, 12.42], [-1.44, 7.33, 13.27], [-2.88, 7.32, 14.98], [-1.46, 5.86, 15.8], [-2.88, 5.86, 17.59], [-1.37, 7.32, 18.22], [-8.64, 5.86, 7.37], [-7.2, 4.4, 8.21], [-8.64, 4.4, 9.89], [-1.44, 8.79, 10.74], [-8.64, 5.86, 12.42], [-7.2, 4.4, 13.27], [-8.64, 4.4, 14.96], [-1.44, 8.79, 15.78], [-2.89, 8.81, 17.49], [-7.27, 4.4, 18.23], [0.0, 2.93, 7.37], [1.44, 1.47, 8.21], [0.0, 1.47, 9.89], [-10.09, 5.86, 10.74], [0.0, 2.93, 12.42], [1.44, 1.47, 13.27], [0.0, 1.47, 14.96], [-10.08, 5.87, 15.77], [-0.01, 0.01, 17.48], [-10.04, 7.35, 18.32], [0.0, 5.86, 7.37], [1.44, 4.4, 8.21], [0.0, 4.4, 9.89], [1.44, 2.93, 10.74], [0.0, 5.86, 12.42], [1.44, 4.4, 13.27], [-0.0, 4.39, 14.96], [1.44, 2.93, 15.79], [-0.0, 2.92, 17.52], [1.4, 4.37, 18.32], [-5.76, 2.93, 7.37], [1.44, 7.33, 8.21], [0.0, 7.33, 9.89], [1.44, 5.86, 10.74], [-0.0, 8.79, 12.42], [1.44, 7.33, 13.27], [0.0, 7.33, 14.96], [1.44, 5.85, 15.77], [0.01, 5.85, 17.48], [1.44, 7.27, 18.28], [2.88, 5.86, 7.37], [4.32, 4.4, 8.21], [2.88, 4.4, 9.89], [-7.2, 8.79, 10.74], [2.88, 5.86, 12.42], [4.32, 4.4, 13.27], [2.88, 4.4, 14.96], [-7.2, 8.8, 15.8], [2.89, 2.94, 17.52], [4.33, 4.49, 18.23], [-2.88, 2.93, 7.37], [-1.44, 1.47, 8.21], [-2.88, 1.47, 9.89], [4.32, 5.86, 10.74], [-2.88, 2.93, 12.42], [-1.44, 1.47, 13.27], [-2.88, 1.47, 14.97], [4.32, 5.86, 15.76], [2.89, 5.85, 17.48], [-1.45, 1.37, 18.23], [-3.17, 1.75, 30.9], [-0.47, 0.89, 31.03], [-0.1, 8.48, 31.03], [0.29, 7.03, 28.85], [-3.51, 3.16, 28.84], [2.94, 6.2, 28.84], [-4.9, 3.51, 26.7], [-2.24, 2.79, 26.68], [1.66, 6.57, 26.68], [-3.16, 1.74, 24.5], [-0.41, 0.93, 24.52], [-0.15, 8.4, 24.49], [0.3, 7.04, 22.24], [-3.53, 3.18, 22.44], [2.96, 6.19, 22.34], [-4.78, 3.69, 20.27], [-2.33, 2.76, 20.4], [1.71, 6.74, 20.04], [-6.63, 5.27, 30.9], [-3.93, 4.41, 31.03], [-9.32, 6.13, 31.03], [-8.93, 4.68, 28.85], [-6.97, 6.68, 28.84], [-6.28, 3.86, 28.84], [-8.35, 7.03, 26.7], [-5.69, 6.31, 26.68], [-7.56, 4.23, 26.68], [-6.63, 5.26, 24.5], [-3.87, 4.46, 24.56], [-9.38, 6.07, 24.49], [-8.95, 4.68, 22.24], [-7.08, 6.7, 22.41], [-6.3, 3.85, 22.37], [-8.35, 7.24, 20.11], [-5.83, 6.22, 20.43], [-7.45, 4.17, 20.03], [-2.02, 6.44, 30.9], [0.68, 5.58, 31.03], [-4.71, 7.3, 31.03], [-4.32, 5.85, 28.85], [-2.36, 7.85, 28.84], [-1.67, 5.03, 28.84], [-3.75, 8.2, 26.7], [-1.08, 7.48, 26.68], [-2.95, 5.4, 26.68], [-2.01, 6.45, 24.5], [0.74, 5.65, 24.49], [-4.77, 7.26, 24.56], [-4.32, 5.86, 22.45], [-2.34, 7.87, 22.37], [-1.56, 5.02, 22.41], [-3.86, 8.03, 20.27], [-1.19, 7.55, 20.03], [-2.81, 5.5, 20.43], [1.44, 2.92, 30.9], [-7.38, 7.93, 31.03], [-1.25, 3.79, 31.03], [-0.87, 2.34, 28.85], [1.09, 4.33, 28.84], [-9.74, 7.38, 28.84], [-0.29, 4.68, 26.7], [2.37, 3.97, 26.68], [0.51, 1.89, 26.68], [1.44, 2.93, 24.48], [-7.34, 7.99, 24.55], [-1.3, 3.73, 24.55], [-0.85, 2.35, 22.41], [1.12, 4.35, 22.32], [-9.76, 7.36, 22.32], [-0.3, 4.49, 20.11], [2.33, 3.95, 20.13], [0.56, 1.92, 20.14], [-5.47, 9.96, 30.9], [-2.77, 9.1, 31.03], [3.36, 4.96, 31.03], [-7.78, 9.37, 28.85], [-5.82, 11.37, 28.84], [-5.13, 8.55, 28.84], [4.32, 5.85, 26.7], [-4.54, 11.0, 26.68], [-6.4, 8.92, 26.68], [-5.48, 9.97, 24.5], [-2.73, 9.17, 24.49], [3.29, 4.93, 24.52], [-7.79, 9.36, 22.41], [-5.83, 11.39, 22.34], [-5.11, 8.54, 22.44], [4.32, 5.86, 20.13], [-4.58, 10.83, 20.04], [-6.31, 8.96, 20.4]], "relaxed_positions_A": [[2.88, 2.93, 7.37], [-7.2, 7.33, 8.21], [-8.64, 7.33, 9.89], [-7.2, 5.86, 10.74], [-8.64, 8.79, 12.42], [-7.2, 7.33, 13.27], [-8.64, 7.33, 14.96], [-7.19, 5.86, 15.81], [-8.64, 5.87, 17.47], [-7.28, 7.32, 18.16], [-5.76, 5.86, 7.37], [-4.32, 4.4, 8.21], [-5.76, 4.4, 9.89], [-4.32, 2.93, 10.74], [-5.76, 5.86, 12.42], [-4.32, 4.4, 13.27], [-5.76, 4.4, 14.97], [-4.31, 2.92, 15.82], [0.01, 8.79, 17.49], [-4.35, 4.34, 18.21], [-5.76, 8.79, 7.37], [-4.32, 7.33, 8.21], [-5.76, 7.33, 9.89], [-4.32, 5.86, 10.74], [-5.76, 8.79, 12.42], [-4.32, 7.33, 13.27], [-5.76, 7.33, 14.98], [-4.32, 5.86, 15.85], [-5.76, 5.88, 17.57], [-4.29, 7.38, 18.21], [0.0, 0.0, 7.37], [-4.32, 10.26, 8.21], [-5.76, 10.26, 9.89], [-4.32, 8.79, 10.74], [-5.76, 11.72, 12.42], [-4.32, 10.26, 13.27], [-5.76, 10.25, 14.96], [-4.33, 8.8, 15.82], [-5.78, 8.8, 17.56], [-4.32, 10.32, 18.27], [-2.88, 5.86, 7.37], [-1.44, 4.4, 8.21], [-2.88, 4.4, 9.89], [-1.44, 2.93, 10.74], [-2.88, 5.86, 12.42], [-1.44, 4.4, 13.27], [-2.88, 4.39, 14.98], [-1.44, 2.92, 15.82], [-2.87, 2.92, 17.56], [-1.37, 4.4, 18.16], [-2.88, 8.79, 7.37], [-1.44, 7.33, 8.21], [-2.88, 7.33, 9.89], [-1.44, 5.86, 10.74], [-2.88, 8.79, 12.42], [-1.44, 7.33, 13.27], [-2.88, 7.32, 14.97], [-1.45, 5.86, 15.81], [-2.88, 5.85, 17.57], [-1.39, 7.33, 18.21], [-8.64, 5.86, 7.37], [-7.2, 4.4, 8.21], [-8.64, 4.4, 9.89], [-1.44, 8.79, 10.74], [-8.64, 5.86, 12.42], [-7.2, 4.4, 13.27], [-8.64, 4.39, 14.96], [-1.44, 8.79, 15.79], [-2.89, 8.79, 17.49], [-7.25, 4.39, 18.21], [0.0, 2.93, 7.37], [1.44, 1.47, 8.21], [0.0, 1.47, 9.89], [-10.09, 5.86, 10.74], [0.0, 2.93, 12.42], [1.44, 1.47, 13.27], [0.0, 1.47, 14.96], [-10.08, 5.86, 15.8], [-0.0, -0.01, 17.48], [-10.02, 7.33, 18.29], [0.0, 5.86, 7.37], [1.44, 4.4, 8.21], [0.0, 4.4, 9.89], [1.44, 2.93, 10.74], [0.0, 5.86, 12.42], [1.44, 4.4, 13.27], [-0.0, 4.39, 14.96], [1.44, 2.93, 15.82], [0.0, 2.91, 17.52], [1.38, 4.39, 18.29], [-5.76, 2.93, 7.37], [1.44, 7.33, 8.21], [0.0, 7.33, 9.89], [1.44, 5.86, 10.74], [0.0, 8.79, 12.42], [1.44, 7.33, 13.27], [-0.0, 7.33, 14.96], [1.44, 5.86, 15.8], [-0.0, 5.85, 17.47], [1.44, 7.27, 18.27], [2.88, 5.86, 7.37], [4.32, 4.4, 8.21], [2.88, 4.4, 9.89], [-7.2, 8.79, 10.74], [2.88, 5.86, 12.42], [4.32, 4.4, 13.27], [2.88, 4.4, 14.96], [-7.2, 8.8, 15.82], [2.88, 2.95, 17.52], [4.31, 4.49, 18.23], [-2.88, 2.93, 7.37], [-1.44, 1.47, 8.21], [-2.88, 1.47, 9.89], [4.32, 5.86, 10.74], [-2.88, 2.93, 12.42], [-1.44, 1.47, 13.27], [-2.88, 1.47, 14.96], [4.32, 5.86, 15.78], [2.88, 5.87, 17.48], [-1.43, 1.37, 18.23], [-3.17, 1.75, 30.94], [-0.47, 0.9, 31.06], [-0.1, 8.48, 31.07], [0.29, 7.03, 28.88], [-3.51, 3.17, 28.88], [2.94, 6.21, 28.88], [-4.9, 3.51, 26.73], [-2.24, 2.8, 26.72], [1.66, 6.58, 26.72], [-3.16, 1.75, 24.52], [-0.41, 0.94, 24.54], [-0.16, 8.42, 24.52], [0.33, 7.06, 22.27], [-3.53, 3.21, 22.44], [2.96, 6.17, 22.35], [-4.8, 3.67, 20.28], [-2.32, 2.76, 20.38], [1.71, 6.75, 20.03], [-6.63, 5.27, 30.94], [-3.93, 4.41, 31.06], [-9.32, 6.14, 31.07], [-8.93, 4.69, 28.88], [-6.97, 6.68, 28.88], [-6.28, 3.86, 28.88], [-8.35, 7.03, 26.73], [-5.69, 6.32, 26.72], [-7.56, 4.24, 26.72], [-6.63, 5.27, 24.53], [-3.85, 4.47, 24.58], [-9.37, 6.07, 24.52], [-8.97, 4.66, 22.27], [-7.07, 6.7, 22.4], [-6.3, 3.84, 22.37], [-8.37, 7.26, 20.09], [-5.83, 6.21, 20.41], [-7.48, 4.16, 19.99], [-2.02, 6.44, 30.94], [0.68, 5.59, 31.06], [-4.71, 7.31, 31.07], [-4.32, 5.86, 28.88], [-2.36, 7.86, 28.88], [-1.67, 5.04, 28.88], [-3.75, 8.2, 26.73], [-1.08, 7.49, 26.72], [-2.95, 5.41, 26.72], [-2.01, 6.45, 24.53], [0.73, 5.65, 24.52], [-4.79, 7.25, 24.58], [-4.32, 5.86, 22.44], [-2.34, 7.88, 22.37], [-1.57, 5.02, 22.4], [-3.84, 8.05, 20.28], [-1.16, 7.56, 19.99], [-2.81, 5.51, 20.41], [1.44, 2.93, 30.94], [-7.38, 7.93, 31.06], [-1.25, 3.79, 31.07], [-0.87, 2.34, 28.88], [1.1, 4.34, 28.88], [-9.74, 7.38, 28.88], [-0.29, 4.69, 26.73], [2.37, 3.97, 26.72], [0.51, 1.89, 26.72], [1.44, 2.93, 24.52], [-7.33, 7.98, 24.56], [-1.31, 3.74, 24.56], [-0.85, 2.36, 22.41], [1.11, 4.37, 22.36], [-9.75, 7.35, 22.36], [-0.27, 4.46, 20.09], [2.31, 3.93, 20.16], [0.58, 1.93, 20.16], [-5.47, 9.96, 30.94], [-2.77, 9.1, 31.06], [3.36, 4.96, 31.07], [-7.78, 9.37, 28.88], [-5.82, 11.37, 28.88], [-5.13, 8.55, 28.88], [4.32, 5.86, 26.73], [-4.54, 11.0, 26.72], [-6.4, 8.92, 26.72], [-5.49, 9.97, 24.52], [-2.72, 9.16, 24.52], [3.29, 4.92, 24.54], [-7.79, 9.36, 22.41], [-5.85, 11.41, 22.35], [-5.11, 8.51, 22.44], [4.32, 5.86, 20.13], [-4.59, 10.83, 20.03], [-6.32, 8.96, 20.38]], "largest_force_eV_per_A": 0.037}, "run_times": ["structure search with the learned potential PET-MAD and D3 (210 atoms): 295 s on 16 vCPUs (AMD EPYC).", "r²SCAN+rVV10 relaxation of a slab in our DFT code, 4 runs (90 to 210 atoms): 74 to 451 s each on 16 vCPUs (AMD EPYC, Intel Xeon).", "r²SCAN+rVV10 single point of a slab in our DFT code (210 atoms): 392 s on 60 vCPUs (Intel Xeon).", "r²SCAN+rVV10 single point of a slab in our DFT code, 2 runs (90 to 120 atoms): 65 to 132 s each on 16 vCPUs (AMD EPYC)."]}